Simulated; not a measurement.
{"material": "amorphous Hf₅₈Nb₂₀Y₁₂La₁₀ oxide", "nominal_atomic_percent": {"Hf": 19.4, "La": 3.34, "Nb": 6.69, "O": 66.56, "Y": 4.01}, "how_its_cells_were_made": "The learned potential PET-MAD-S 1.6 cooled 6 melts of about 100 atoms (starting temperature 4100 to 4500 K) at 91 to 98 K/ps, with its pressure corrected to DFT's, to 45% of their starting temperature, and then to 300 K in a few ps. VASP, in r²SCAN+rVV10 without spin, then relaxed each glass's atoms and volume at 0 K. Springs kept the hot anions from pairing. So fast a quench leaves more disorder than a real glass has, and the composition may really crystallise or unmix.", "cell": "Number 3 of 6. One cell's values scatter about the glass's.", "atoms_in_the_cell": {"Hf": 20, "La": 3, "Nb": 7, "O": 68, "Y": 4}, "structure": {"method": "A learned potential's quench, last relaxed in r²SCAN+rVV10 by our DFT code.", "cubic_cell_side_angstrom": 10.991, "positions_angstrom": {"Hf": [[5.49, 7.57, 7.34], [1.85, 4.38, 5.02], [3.54, 5.93, 2.65], [5.09, 3.9, 10.54], [1.52, 8.39, 2.55], [7.44, 4.83, 7.37], [2.39, 7.5, 5.97], [10.62, 6.0, 7.39], [2.8, 9.46, 8.97], [6.39, 7.8, 4.3], [6.85, 5.41, 2.01], [5.34, 4.29, 4.94], [0.92, 6.79, 10.82], [8.41, 7.0, 9.63], [4.0, 9.68, 3.84], [6.65, 1.68, 3.54], [4.99, 0.61, 0.55], [6.72, 1.86, 7.99], [8.14, 2.19, 0.57], [8.51, 9.33, 7.09]], "La": [[10.98, 10.63, 0.44], [4.99, 7.53, 10.89], [2.49, 1.69, 2.71]], "Nb": [[9.36, 0.03, 4.0], [3.71, 1.78, 6.05], [0.32, 3.27, 0.18], [2.36, 1.5, 9.36], [9.82, 6.54, 4.51], [10.28, 2.53, 8.03], [7.53, 10.23, 10.03]], "O": [[5.42, 5.96, 3.65], [1.06, 2.95, 9.07], [5.1, 1.09, 7.11], [8.69, 1.74, 2.65], [7.76, 0.72, 4.85], [6.31, 3.66, 8.87], [3.7, 3.78, 6.28], [2.53, 8.13, 10.34], [9.55, 3.65, 0.99], [5.96, 9.67, 3.82], [9.86, 2.33, 10.01], [9.8, 9.98, 5.59], [3.69, 6.68, 7.34], [9.55, 7.85, 7.93], [6.58, 1.2, 1.64], [7.23, 6.44, 0.18], [10.7, 0.97, 7.25], [9.94, 6.53, 10.95], [1.93, 2.35, 5.1], [1.97, 6.5, 1.57], [0.06, 7.27, 5.79], [1.33, 4.74, 10.82], [6.67, 6.37, 8.49], [2.46, 1.05, 7.45], [4.88, 2.12, 4.47], [4.89, 5.35, 1.21], [1.96, 9.13, 7.18], [4.42, 8.18, 5.37], [7.3, 8.72, 8.82], [8.44, 7.79, 4.35], [2.45, 6.33, 4.31], [8.77, 5.56, 2.9], [0.31, 8.47, 0.87], [10.91, 0.98, 4.09], [6.92, 8.61, 6.23], [10.8, 7.47, 3.16], [6.76, 3.7, 3.47], [1.63, 5.58, 6.58], [7.93, 0.05, 8.15], [1.49, 1.67, 0.23], [0.75, 3.17, 2.09], [3.21, 0.21, 4.98], [1.26, 10.78, 9.43], [3.69, 8.12, 2.51], [4.67, 8.76, 8.74], [9.4, 9.93, 2.53], [6.85, 7.48, 2.33], [4.18, 0.06, 2.27], [3.39, 4.12, 3.57], [3.72, 0.16, 9.95], [6.14, 5.9, 6.02], [4.22, 2.45, 0.77], [0.96, 6.38, 8.84], [3.67, 2.9, 9.24], [4.22, 5.54, 9.81], [6.56, 1.25, 10.02], [6.87, 3.77, 0.63], [8.46, 2.83, 7.61], [10.89, 3.91, 6.98], [6.49, 3.32, 6.27], [1.95, 9.0, 4.5], [8.79, 8.89, 10.72], [9.08, 5.3, 8.63], [1.57, 10.38, 2.21], [0.04, 4.85, 4.35], [8.73, 0.32, 0.08], [8.93, 5.58, 6.02], [6.02, 9.8, 0.08]], "Y": [[2.73, 4.91, 8.41], [1.08, 10.82, 5.88], [9.84, 3.54, 3.13], [9.05, 7.81, 1.71]]}}, "density": {"method": "The volume that VASP's r²SCAN+rVV10 gave after the learned potential's quench.", "known_error": "It was 4% from the measured density (root mean square) in 45 oxide glasses and dense films.", "g_per_cm3": 7.6}, "thermal_conductivity": {"method": "Calculated by the harmonic theory of Allen and Feldman, in r²SCAN+rVV10 without spin, by our plane-wave PAW DFT code. That relaxed the cell's atoms again at its volume, to 0.003 eV/Å, and found its force constants by perturbation theory, at 500 eV and Γ. They were interpolated to 4×4×4 wavevectors, with the long-ranged forces of the Born charges. A mode's diffusivity sums its couplings to the others by the heat flux, and we gave that sum's delta function a Gaussian's standard deviation of 1.1 meV, which is four spacings of the lower half of the modes. The modes have Bose–Einstein statistics, and the structure is frozen at every temperature. Anharmonicity, the long free paths of sound waves, any electrons' heat and a film's interfaces are left out.", "known_error": "It usually reads low, and it failed its check on films. For about 55 bulk oxide glasses at room temperature, it gave a median 0.8 of the measured value, and 0.65 to 1.1 for eight in ten. About a quarter of those were measured as diffusivities, which we multiplied by our own heat capacities. For 19 oxide and nitride films the median was 0.8 too, but that range was 0.5 to 1.6, and it predicted the changes between one laboratory's films no better than assuming none. In–Zn and In–Ga–Zn oxides read 0.45 to 0.75, and no oxide of Hf or Zr could be checked. Other temperatures are nearly unchecked, and the cold values can be much lower still, as Si₃N₄'s was at 100 K.", "at_300_k_w_per_m_k": 0.83, "along_x_y_and_z_at_300_k_w_per_m_k": [0.837, 0.818, 0.836], "by_temperature_w_per_m_k": {"100 K": 0.415, "150 K": 0.569, "200 K": 0.685, "250 K": 0.769, "300 K": 0.83, "400 K": 0.907, "500 K": 0.949, "600 K": 0.975}}, "dielectric_response": {"method": "Perturbation theory in r²SCAN+rVV10 by our DFT code, on a shifted 2×2×2 mesh, with the ions' part from the harmonic modes at Γ. One soft mode can dominate that part in a cell.", "known_error": "These weren't themselves checked against measurements. In 356 oxide cells both constants were a median 2% above those of a method in VASP, whose static constant erred by about 25% against measured oxides. That one was 1.6 to 1.8 times too high for five of nine films with much La or Zr, and only 0.4 to 0.6 of the four highest measured constants, those of Nb₂O₅, SrTa₂O₆, LaLuO₃ and a bismuth borate.", "electronic_dielectric_constant": 4.41, "static_dielectric_constant": 21.2, "mean_born_charges_e": {"Hf": 5.04, "La": 4.37, "Nb": 5.71, "O": -2.5, "Y": 3.99}}, "run_times": ["r²SCAN+rVV10 relaxation, perturbation theory with a field and Allen–Feldman sums in our DFT code (102 atoms): 890 s on 16 vCPUs (AMD EPYC)."]}